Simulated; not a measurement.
{"material": "Cd(0001) on SiC(11−20) (4H structure)", "family": "metal films on covalent crystals", "design": {"metal": "Cd(0001)", "substrate": "4H-SiC(11-20)"}, "interface": "Cd(0001) on SiC(11−20) (4H structure)", "metal_structure": "hcp", "model": "A clean film on a clean face, at 0 K. It is strained to a common cell with at least six of its atoms to a layer, and never to a smaller one or a multiple of that, even where the two lattices match, so it usually meets the face at many different sites. The work of adhesion is the work to part them, or twice the metal's surface energy if that is less. The contact angle follows from it by the Young–Dupré equation.", "method": "r²SCAN+rVV10 with PAW at 450 eV, in the DFT code. The learned potential PET-MAD searched for the face's reconstruction and the film's placing, and DFT relaxed the lowest that it found, with the ceramic's lower half held and the film's outer layers rigid. There is no dipole correction. Each material's crystal and surface energy, and an insulator's band edges, were calculated once beforehand, and aren't among this design's timed runs.", "check_against_measurements": {"summary": "This method failed its check. The work of adhesion was compared with published wetting, mostly read at second hand. Nearly all is of liquid drops, whose works were divided by 0.78, the median ratio of the liquids' measured tensions to the calculated surface energies. On 27 pairs, changes were 0.65 J/m² off, where 0.45 was allowed and predicting none gives 0.61, and the values were 0.7 J/m² too high on average, perhaps because the measured faces were oxidised. Changes of metal on one crystal were 0.44 off, against 0.70, and changes of crystal 0.92, against 0.36. The angle was not scored, and the height and the barrier are unchecked. Only six of the listed crystals were compared, and no film of Sb, Bi or a compound.", "properties": {}}, "caution": "Some of these results are doubtful; see the notes after them.", "work_of_adhesion_J_per_m2": 0.92, "work_to_part_J_per_m2": 1.36, "work_to_part_before_sides_relax_J_per_m2": 2.45, "work_to_part_by_PET_MAD_J_per_m2": 1.0, "given_back_as_sides_relax_J_per_m2": {"film": 0.63, "ceramic": 0.45}, "contact_angle_degrees": 0, "metal_surface_energy_J_per_m2": 0.46, "ceramic_surface_energy_mean_of_both_faces_J_per_m2": 3.26, "first_layer_above_highest_ceramic_atom_angstrom": 2.35, "first_layer_to_nearest_ceramic_atom": {"Cd–Si": {"least_angstrom": 2.86, "mean_angstrom": 3.09, "film_atoms": 14, "film_atoms_near_the_least": 10, "near_means_within_angstrom": 0.35}, "Cd–C": {"least_angstrom": 2.25, "mean_angstrom": 2.85, "film_atoms": 14, "film_atoms_near_the_least": 8, "near_means_within_angstrom": 0.35}}, "in_the_top_angstrom_of_a_cell_of_the_bare_face": "4 C and 4 Si", "area_angstrom2": 107.2, "film_principal_strains": [0.0357, -0.0312], "angle_as_laid_between_film_shortest_in_plane_bond_and_face_shortest_repeat_degrees": 28.4, "k_mesh": [5, 2, 1], "electron_barrier_with_HSE06_edges_eV": 1.48, "ceramic_HSE06_gap_on_its_mesh_eV": 3.14, "barrier_range_over_the_middle_atoms_eV": 0.22, "barrier_definition": "The bulk's HSE06 conduction edge, lined up on the electrostatic potential at the slab's middle atoms, less the slab's r²SCAN+rVV10 Fermi level. The range is the span of those atoms' line-ups. That span is between single sites of a thin, relaxed slab, and isn't the mean's error. In 173 test designs the innermost atoms alone moved the mean by at most about 0.25 eV.", "bulk_HSE06_and_r2SCAN_edges_seconds_on_16_CPUs": 20, "crystals": ["SiC is indexed in P63mc, with a = 3.075 Å, c = 10.067 Å, as DFT relaxed it. It started from the Materials Project's entry mp-11714, which PET-MAD relaxed first."], "structure_relaxed_by_PET_MAD": {"cell_angstrom": [[5.326, 0.0, 0.0], [0.0, 20.133, 0.0], [0.0, 0.0, 29.889]], "elements": ["Si", "Si", "Si", "Si", "Si", "Si", "Si", "Si", "C", "C", "C", "C", "C", "C", "C", "C", "Si", "Si", "Si", "Si", "Si", "Si", "Si", "Si", "C", "C", "C", "C", "C", "C", "C", "C", "Si", "Si", "Si", "Si", "Si", "Si", "Si", "Si", "C", "C", "C", "C", "C", "C", "C", "C", "Si", "Si", "Si", "Si", "Si", "Si", "C", "C", "C", "C", "C", "C", "Si", "Si", "C", "C", "Si", "Si", "Si", "Si", "Si", "Si", "Si", "Si", "C", "C", "C", "C", "C", "C", "C", "C", "Si", "Si", "Si", "Si", "C", "C", "C", "C", "Si", "Si", "Si", "Si", "C", "C", "C", "C", "Cd", "Cd", "Cd", "Cd", "Cd", "Cd", "Cd", "Cd", "Cd", "Cd", "Cd", "Cd", "Cd", "Cd", "Cd", "Cd", "Cd", "Cd", "Cd", "Cd", "Cd", "Cd", "Cd", "Cd", "Cd", "Cd", "Cd", "Cd", "Cd", "Cd", "Cd", "Cd", "Cd", "Cd", "Cd", "Cd", "Cd", "Cd", "Cd", "Cd", "Cd", "Cd", "Cd", "Cd", "Cd", "Cd", "Cd", "Cd", "Cd", "Cd", "Cd", "Cd", "Cd", "Cd", "Cd", "Cd"], "positions_angstrom": [[2.496, 9.962, 5.727], [2.496, 20.029, 5.727], [2.832, 4.929, 5.728], [2.832, 14.996, 5.728], [4.251, 7.463, 5.771], [4.251, 17.53, 5.771], [1.077, 2.43, 5.772], [1.077, 12.497, 5.772], [2.67, 8.221, 5.5], [2.67, 18.287, 5.5], [2.658, 3.188, 5.5], [2.658, 13.254, 5.5], [4.407, 5.729, 5.589], [4.407, 15.796, 5.589], [0.92, 0.696, 5.589], [0.92, 10.763, 5.589], [5.321, 10.085, 7.027], [5.321, 0.018, 7.027], [0.006, 5.052, 7.027], [0.006, 15.118, 7.027], [1.783, 7.565, 6.996], [1.783, 17.632, 6.996], [3.544, 2.532, 6.996], [3.544, 12.598, 6.996], [0.022, 8.208, 7.049], [0.022, 18.274, 7.049], [5.305, 3.175, 7.049], [5.305, 13.241, 7.049], [1.762, 5.681, 7.034], [1.762, 15.748, 7.034], [3.565, 0.648, 7.034], [3.565, 10.714, 7.034], [2.663, 10.066, 8.603], [2.663, -0.0, 8.603], [2.663, 5.033, 8.603], [2.663, 15.1, 8.603], [4.438, 7.549, 8.603], [4.438, 17.616, 8.603], [0.888, 2.516, 8.603], [0.888, 12.583, 8.603], [2.663, 8.18, 8.603], [2.663, 18.246, 8.603], [2.663, 3.146, 8.603], [2.663, 13.213, 8.603], [4.438, 5.656, 8.603], [4.438, 15.723, 8.603], [0.888, 0.623, 8.603], [0.888, 10.69, 8.603], [0.004, 10.07, 10.146], [0.004, 0.001, 10.141], [-0.002, 5.036, 10.141], [-0.005, 15.103, 10.149], [1.78, 7.549, 10.139], [1.773, 17.614, 10.141], [0.007, 8.182, 10.136], [-0.001, 18.245, 10.14], [-0.003, 3.15, 10.132], [-0.004, 13.214, 10.137], [1.772, 5.66, 10.123], [1.772, 15.724, 10.132], [3.553, 2.512, 10.136], [3.548, 12.583, 10.142], [3.555, 0.622, 10.126], [3.552, 10.69, 10.137], [2.677, 10.072, 11.7], [2.673, 0.006, 11.681], [2.653, 5.036, 11.672], [2.648, 15.103, 11.691], [4.458, 7.555, 11.69], [4.442, 17.623, 11.7], [0.881, 2.518, 11.684], [0.876, 12.588, 11.694], [2.686, 8.187, 11.693], [2.668, 18.251, 11.7], [2.648, 3.154, 11.682], [2.648, 13.218, 11.682], [4.422, 5.666, 11.69], [4.42, 15.731, 11.71], [0.905, 0.634, 11.676], [0.905, 10.697, 11.705], [5.295, 10.045, 13.205], [5.32, 20.136, 13.206], [0.025, 5.001, 13.194], [0.026, 15.053, 13.21], [0.04, 8.204, 13.192], [0.01, 18.284, 13.2], [5.305, 3.165, 13.177], [5.301, 13.217, 13.199], [1.741, 7.51, 13.169], [1.706, 17.579, 13.178], [3.604, 2.485, 13.159], [3.578, 12.562, 13.196], [1.726, 5.678, 13.135], [1.727, 15.748, 13.178], [3.598, 0.655, 13.151], [3.59, 10.714, 13.187], [6.112, 2.107, 15.043], [7.714, -0.201, 14.912], [5.287, 4.827, 16.362], [8.777, 2.288, 16.302], [4.342, 7.254, 14.974], [8.042, 4.68, 14.934], [5.445, 9.936, 16.341], [7.132, 7.206, 16.371], [6.432, 12.335, 14.975], [7.965, 9.761, 15.04], [5.298, 15.208, 16.249], [8.157, 14.688, 14.929], [4.24, 17.553, 15.019], [6.986, 17.64, 16.395], [6.372, 2.158, 18.121], [9.166, 0.639, 18.756], [6.565, 5.07, 18.969], [9.138, 3.619, 18.972], [6.333, 8.145, 18.982], [9.155, 6.524, 18.66], [6.782, 11.142, 19.051], [8.97, 9.402, 18.468], [7.138, 13.623, 17.65], [9.65, 12.279, 18.023], [6.677, 16.381, 19.006], [9.342, 15.051, 19.003], [6.546, -0.687, 18.876], [9.41, 17.926, 18.109], [5.67, 0.794, 21.604], [8.333, -0.644, 21.604], [5.67, 3.67, 21.604], [8.333, 2.232, 21.604], [5.67, 6.547, 21.604], [8.333, 5.109, 21.604], [5.67, 9.423, 21.604], [8.333, 7.985, 21.604], [5.67, 12.299, 21.604], [8.333, 10.861, 21.604], [5.67, 15.175, 21.604], [8.333, 13.737, 21.604], [5.67, 18.051, 21.604], [8.333, 16.613, 21.604], [6.558, 2.232, 24.389], [9.22, 0.794, 24.389], [6.558, 5.109, 24.389], [9.22, 3.67, 24.389], [6.558, 7.985, 24.389], [9.22, 6.547, 24.389], [6.558, 10.861, 24.389], [9.22, 9.423, 24.389], [6.558, 13.737, 24.389], [9.22, 12.299, 24.389], [6.558, 16.613, 24.389], [9.22, 15.175, 24.389], [6.558, -0.644, 24.389], [9.22, 18.051, 24.389]]}, "structure_relaxed_by_DFT": {"cell_angstrom": [[5.326, 0.0, 0.0], [0.0, 20.133, 0.0], [0.0, 0.0, 29.889]], "elements": ["Si", "Si", "Si", "Si", "Si", "Si", "Si", "Si", "C", "C", "C", "C", "C", "C", "C", "C", "Si", "Si", "Si", "Si", "Si", "Si", "Si", "Si", "C", "C", "C", "C", "C", "C", "C", "C", "Si", "Si", "Si", "Si", "Si", "Si", "Si", "Si", "C", "C", "C", "C", "C", "C", "C", "C", "Si", "Si", "Si", "Si", "Si", "Si", "C", "C", "C", "C", "C", "C", "Si", "Si", "C", "C", "Si", "Si", "Si", "Si", "Si", "Si", "Si", "Si", "C", "C", "C", "C", "C", "C", "C", "C", "Si", "Si", "Si", "Si", "C", "C", "C", "C", "Si", "Si", "Si", "Si", "C", "C", "C", "C", "Cd", "Cd", "Cd", "Cd", "Cd", "Cd", "Cd", "Cd", "Cd", "Cd", "Cd", "Cd", "Cd", "Cd", "Cd", "Cd", "Cd", "Cd", "Cd", "Cd", "Cd", "Cd", "Cd", "Cd", "Cd", "Cd", "Cd", "Cd", "Cd", "Cd", "Cd", "Cd", "Cd", "Cd", "Cd", "Cd", "Cd", "Cd", "Cd", "Cd", "Cd", "Cd", "Cd", "Cd", "Cd", "Cd", "Cd", "Cd", "Cd", "Cd", "Cd", "Cd", "Cd", "Cd", "Cd", "Cd"], "positions_angstrom": [[2.496, 9.962, 5.727], [2.496, 20.029, 5.727], [2.832, 4.929, 5.728], [2.832, 14.996, 5.728], [4.251, 7.463, 5.771], [4.251, 17.53, 5.771], [1.077, 2.43, 5.772], [1.077, 12.497, 5.772], [2.67, 8.221, 5.5], [2.67, 18.287, 5.5], [2.658, 3.188, 5.5], [2.658, 13.254, 5.5], [4.407, 5.729, 5.589], [4.407, 15.796, 5.589], [0.92, 0.696, 5.589], [0.92, 10.763, 5.589], [5.321, 10.085, 7.027], [5.321, 0.018, 7.027], [0.006, 5.052, 7.027], [0.006, 15.118, 7.027], [1.783, 7.565, 6.996], [1.783, 17.632, 6.996], [3.544, 2.532, 6.996], [3.544, 12.598, 6.996], [0.022, 8.208, 7.049], [0.022, 18.274, 7.049], [5.305, 3.175, 7.049], [5.305, 13.241, 7.049], [1.762, 5.681, 7.034], [1.762, 15.748, 7.034], [3.565, 0.648, 7.034], [3.565, 10.714, 7.034], [2.663, 10.066, 8.603], [2.663, -0.0, 8.603], [2.663, 5.033, 8.603], [2.663, 15.1, 8.603], [4.438, 7.549, 8.603], [4.438, 17.616, 8.603], [0.888, 2.516, 8.603], [0.888, 12.583, 8.603], [2.663, 8.18, 8.603], [2.663, 18.246, 8.603], [2.663, 3.146, 8.603], [2.663, 13.213, 8.603], [4.438, 5.656, 8.603], [4.438, 15.723, 8.603], [0.888, 0.623, 8.603], [0.888, 10.69, 8.603], [0.002, 10.067, 10.142], [0.01, -0.0, 10.143], [-0.002, 5.034, 10.138], [-0.007, 15.1, 10.147], [1.781, 7.55, 10.136], [1.775, 17.615, 10.137], [0.009, 8.182, 10.136], [0.001, 18.244, 10.139], [-0.004, 3.15, 10.131], [-0.008, 13.213, 10.135], [1.77, 5.662, 10.119], [1.769, 15.725, 10.13], [3.552, 2.512, 10.129], [3.543, 12.584, 10.14], [3.561, 0.623, 10.123], [3.552, 10.691, 10.136], [2.673, 10.066, 11.695], [2.68, 0.006, 11.68], [2.654, 5.034, 11.664], [2.646, 15.095, 11.684], [4.454, 7.552, 11.686], [4.439, 17.62, 11.695], [0.886, 2.513, 11.677], [0.876, 12.584, 11.687], [2.688, 8.186, 11.688], [2.672, 18.252, 11.691], [2.647, 3.157, 11.668], [2.643, 13.214, 11.679], [4.421, 5.668, 11.686], [4.416, 15.728, 11.708], [0.912, 0.632, 11.677], [0.903, 10.696, 11.7], [5.268, 10.029, 13.167], [5.327, 20.132, 13.215], [0.037, 4.988, 13.172], [0.036, 15.034, 13.19], [0.043, 8.196, 13.196], [0.01, 18.277, 13.195], [5.307, 3.158, 13.174], [5.297, 13.201, 13.193], [1.744, 7.497, 13.159], [1.702, 17.568, 13.151], [3.605, 2.486, 13.132], [3.564, 12.562, 13.203], [1.735, 5.669, 13.129], [1.728, 15.741, 13.166], [3.602, 0.658, 13.151], [3.575, 10.708, 13.182], [6.126, 2.157, 15.046], [7.699, -0.159, 14.909], [5.28, 4.838, 16.336], [8.795, 2.285, 16.376], [4.375, 7.254, 14.997], [8.033, 4.673, 14.938], [5.528, 9.906, 16.374], [7.146, 7.21, 16.366], [6.413, 12.314, 14.964], [8.068, 9.756, 15.084], [5.246, 15.242, 16.236], [8.105, 14.692, 14.939], [4.2, 17.611, 15.013], [6.937, 17.674, 16.392], [6.336, 2.169, 18.072], [9.172, 0.646, 18.805], [6.545, 5.086, 18.934], [9.141, 3.653, 18.98], [6.272, 8.162, 18.931], [9.12, 6.553, 18.685], [6.747, 11.169, 19.05], [8.88, 9.433, 18.352], [7.12, 13.629, 17.58], [9.649, 12.32, 18.038], [6.634, 16.391, 18.979], [9.289, 15.088, 18.976], [6.58, -0.679, 18.878], [9.415, 17.953, 18.06], [5.676, 0.794, 21.552], [8.339, -0.644, 21.552], [5.676, 3.67, 21.552], [8.339, 2.232, 21.552], [5.676, 6.546, 21.552], [8.339, 5.108, 21.552], [5.676, 9.422, 21.552], [8.339, 7.984, 21.552], [5.676, 12.298, 21.552], [8.339, 10.86, 21.552], [5.676, 15.175, 21.552], [8.339, 13.736, 21.552], [5.676, 18.051, 21.552], [8.339, 16.613, 21.552], [6.564, 2.232, 24.337], [9.227, 0.794, 24.337], [6.564, 5.108, 24.337], [9.227, 3.67, 24.337], [6.564, 7.984, 24.337], [9.227, 6.546, 24.337], [6.564, 10.86, 24.337], [9.227, 9.422, 24.337], [6.564, 13.736, 24.337], [9.227, 12.298, 24.337], [6.564, 16.613, 24.337], [9.227, 15.175, 24.337], [6.564, -0.644, 24.337], [9.227, 18.051, 24.337]]}, "work_of_adhesion_is_capped": "The calculated work to part is larger than the metal's own work of cohesion, so the work of adhesion is the latter. The work to part is the interface's, and a margin of under about 0.1 J/m² doesn't settle which would break first.", "notes_on_the_results": {"warnings": ["The first layer's atoms have moved sideways against one another by 1.0 Å in rms, so that layer has turned or rearranged under the rest of the film, and the results are for that structure. In PET-MAD this placing takes 1.00 J/m² to part, against a median of 0.99 for all 16.", "The first layer has been pulled out of shape. For 1 of its 14 Cd, the nearest atom of the film's other layers is 4.28 Å away, against 3.26 Å as it was laid. Parting the film just behind that layer wasn't calculated."]}, "run_times": ["search of a film's placings with PET-MAD (152 atoms): 196 s on 16 vCPUs (AMD EPYC).", "r²SCAN+rVV10 relaxation of a slab, 6 runs (56 to 152 atoms): 69 to 2,462 s each on 16 vCPUs (AMD EPYC, Intel Xeon).", "r²SCAN+rVV10 levels of a slab (152 atoms): 146 s on 16 vCPUs (AMD EPYC)."]}